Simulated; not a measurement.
{"formula": "HoTi2Ga4", "space_group": "I4/mmm", "property": "surface energy and work function", "of": {"face": "(1 0 1)", "termination": "2 Ga, with Ti at 0.24 Å beneath it as cut"}, "method": {"name": "r²SCAN on a slab", "program": "our DFT code", "known_error": "In our r²SCAN tests on four faces of Fe and Ni, work functions were 0.25 to 1.0 eV too low, and Fe's mean surface energy matched measurement; other magnets' are untested."}, "notes": ["Those differ slightly, which adds to the error of any difference between the runs, and can by itself fail a check.", "The slab was started in the crystal's magnetic order, and no other was tried at the face.", "The surface stress is rough: in our test on one face of a metal, it went from 0.8 to 1.9 N/m with the mesh and the thickness.", "The moments are sizes, for each element's outermost atoms, however deep those lie. Each is within a sphere whose radius is about 0.4 of its atom's shortest bond, so a change in that bond at the face changes the value by that alone.", "The slab is bare and stoichiometric. A learned potential (PET-OMat) chose its cut and starting positions, from which r²SCAN relaxed it. A reconstruction may have been missed, and no other thickness was tried.", "The remaining notes are on the crystal's structure and ground state.", "Ho is calculated as trivalent, with its 4f electrons held in the core, so their moment and levels are left out. Its PAW file is pslibrary's, regenerated with an added f projector that was set by agreement with VASP.", "r²SCAN can give a metal moments that are too large, or that the real one lacks, and can choose the wrong order."], "structure": {"cell": {"a": 6.659, "c": 5.534}, "sites": [["Ho", "2a", 0, 0, 0], ["Ti", "4d", 0, 0.5, 0.25], ["Ga", "8h", 0.3053, 0.3053, 0]], "relaxed_in": "r²SCAN", "starting_structure": "a calculated one from the Materials Project", "slab": {"atoms": 42, "thickness_A": 12.8, "surface_cell": {"a": 6.66, "b": 8.66, "gamma": 90.0}}}, "values": {"surface_energy_J_per_m2": 1.4, "work_function_eV": 4.48, "tensile_surface_stress_averaged_over_directions_N_per_m": 1.1, "outer_atoms_move_out_from_slab_middle_A": {"Ga": -0.1}, "moment_within_spheres_of_topmost_atoms_μB": {"Ti": 0.98}, "their_moment_within_spheres_in_the_crystal_μB": {"Ti": 0.75}}, "ground_state": {"method": "r²SCAN", "program": "our DFT code", "energy_above_hull_meV_per_atom": 13, "magnetic_order_without_4f_moments": "antiferromagnetic"}, "notes_on_the_results": {"notes": ["The cut breaks 13.9 Ga–Ga (2.59 to 2.96 Å), 13.9 Ho–Ga (3.32 Å), 13.9 Ti–Ga (2.78 Å), 6.9 Ho–Ti (3.61 Å) and 3.5 Ti–Ti (2.77 Å) bonds per nm², for the two new faces together."]}, "run_times": {"this_property": ["The learned potential PET-OMat, first guess at the structure, which DFT may not use (14 atoms): 11 s on 4 vCPUs (Intel Xeon).", "The learned potential PET-OMat, screening and relaxations of candidate slabs, 4 runs: from 50 s (at most 112 atoms, 1 face) to 2.2 min (at most 96 atoms, 11 faces) on 16 vCPUs, summing to 5.0 min.", "Our DFT code, r²SCAN relaxation in a fixed cell, 2 runs (42 atoms, spin-polarised, cell with vacuum): 99 s (30 k-points, 4 steps) and 2.5 min (28 k-points, 5 steps) on 16 vCPUs (AMD EPYC).", "Our DFT code, r²SCAN single point (42 atoms, 63 k-points, spin-polarised, cell with vacuum): 7.3 min on 16 vCPUs (AMD EPYC).", "Our DFT code, r²SCAN single point, 2 runs (14 atoms, spin-polarised): 59 s (840 k-points) and 96 s (1,008 k-points) on 16 vCPUs (AMD EPYC).", "Our DFT code, r²SCAN single point, 2 runs (42 atoms, spin-polarised, cell with vacuum): 9 s (60 k-points) and 12 s (63 k-points) on one H100 GPU.", "Our DFT code, r²SCAN relaxation in a fixed cell (42 atoms, 30 k-points, spin-polarised, cell with vacuum, 6 steps): 41 min on 16 vCPUs (AMD EPYC).", "Our DFT code, r²SCAN relaxation in a fixed cell (28 atoms, 42 k-points, spin-polarised, cell with vacuum, 5 steps): 1.9 min on 16 vCPUs (AMD EPYC).", "Our DFT code, r²SCAN single point, 2 runs (spin-polarised): 48 s (14 atoms, 900 k-points) and 2.5 min (28 atoms, 90 k-points, cell with vacuum) on 16 vCPUs (AMD EPYC).", "Together these used 17 vCPU-hours and 21 s of an H100.", "These runs were for 4 cuts of its faces together."]}}